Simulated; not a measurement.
{"subject": "Diffusion of one Sn adatom on Ru(0001)", "series": ["Adatoms on Ru(0001), in which the adatom changes", "Sn adatoms on metals' close-packed faces, in which the substrate's metal changes"], "substrate": "The cell has Ru₆₄ and one adatom, in 10.79 × 10.79 Å at 60°, and is 21.9 Å high. It was cut from the hcp crystal (a = 2.697 Å in r²SCAN+rVV10, and r²SCAN+rVV10's c/a of 1.577), with close-packed rows along x, and its lowest 32 atoms are held. The clean slab was relaxed in each semilocal method, also from one random shake, which found nothing lower by over 0.02 eV. No other reconstruction was tried, whatever the real face does.", "method": {"r²SCAN+rVV10": "Plane-wave PAW in the DFT code, with a cutoff of 450 eV (the middle of a smooth one), 3 × 3 k-points centred on Γ, Gaussian smearing of 0.15 eV extrapolated to zero, and a dipole correction. Sites and saddles were run without spin, unless a test of each found a lower magnetic state. Each site and saddle is converged to 0.03 eV/Å on DFT's own forces, and each saddle's DFT curvature along its path is negative or nearly zero, unless a doubt says otherwise. Forces had an SCF tolerance of 1e-6 eV an atom, which is looser than the default. Each energy had the default, and the program's search for lower electronic states.", "PBEsol": "Converged in the same way at its own lattice constant (-0.2%), with a cutoff of 420 eV. Its points began at r²SCAN+rVV10's, and it had no search of its own for other sites or paths.", "RPBE": "Converged in the same way at its own lattice constant (+1.4%), with a cutoff of 420 eV. Its points began at r²SCAN+rVV10's, and it had no search of its own for other sites or paths.", "search": "The learned potential PET-MAD-S v1.6.0, corrected to this case's 14 r²SCAN+rVV10 points, proposed the structures. From 6 unlike places it found 2 sites and traced 2 paths between sites, and 4 exchanges with one surface atom, of which DFT followed the lowest if it came within about 0.6 eV of the hops. Every energy here is DFT's, but which sites a saddle joins, and the stability of each point in other directions, rest on that corrected potential. An exchange that DFT didn't follow can still end far below the adatom's lowest site.", "left_out": "The energies have no zero-point or thermal part, and no spin–orbit coupling. The cell is neutral, and the surface has no defects but those named."}, "known_errors": ["Against 87 measured barriers on flat faces, mostly of metals, r²SCAN+rVV10's median error is 26% (0.08 eV), more often too high than too low, which misses our mark of 20%. Between cases that share an adatom or a substrate and differ by over 0.1 eV, it has the right order in 169 of 186 pairs, with a mean error of 47% of the mean difference. The measurements have errors too, and those of different laboratories sometimes differ severalfold. On the 67 that all three have, the median errors are 25% in r²SCAN+rVV10, 26% in PBEsol and 19% in RPBE.", "Against 26 measured adsorption energies of metal atoms, nearly all on metals, r²SCAN+rVV10's median error is 26% (0.53 eV; always guessing the measured median gives 15%), and it binds too strongly in 21. That misses our mark of 10%.", "A harder search from other starts, begun on another potential, was made for 24 random cases of this sort. It changed none of 31 barriers by over 0.03 eV, and 2 more had a value in only one of the searches. Rearranged structures are only met by chance, and it met one over 0.1 eV below the usual search's lowest in 1 of those cases. In one its lowest site was 1.6 eV (20%) higher.", "In 15 random cases on flat metals, two more layers with a finer k-mesh and more vacuum changed barriers by a mean of 0.01 eV (2% of their mean size) and at most 0.03 eV, and adsorption energies by a mean of 0.04 eV (1% or less of their mean size) and at most 0.14 eV. In 1 case the larger cell gave no barrier. In one more the two cells' lowest sites were unlike structures, 2.8 eV apart.", "In 11 random cases on flat metals, a wider cell changed barriers by a mean of 0.01 eV (3% of their mean size) and at most 0.07 eV, and adsorption energies by a mean of 0.04 eV (1% of their mean size) and at most 0.11 eV. In one more the two cells' lowest sites were unlike structures, 1.1 eV apart."], "meanings": "An adsorption energy is from the clean slab and the free atom, and is negative where the atom binds. A barrier for hopping is the highest saddle on the lowest route that was found from the adatom's lowest site to a copy of it, less that site's energy. A structure counts as rearranged, and not as a site, if an atom of the slab has left its place, or if the adatom lies over 2 Å below where it would touch the slab from above (by covalent radii).", "doubts": ["Some of these results are doubtful; see the notes after them."], "energies_eV": {"barrier for hopping, in the easiest direction": {"r²SCAN+rVV10": 0.113, "PBEsol": 0.1, "RPBE": 0.079}, "adsorption energy": {"r²SCAN+rVV10": -4.707, "PBEsol": -4.785, "RPBE": -3.875}}, "agreement_between_methods": ["The barrier for hopping spans 0.034 eV among these 3 methods, or 35% of their mean size.", "The adsorption energy spans 0.910 eV among these 3 methods, or 20% of their mean size.", "They agree on the sign of each energy that more than one of them gives."], "rates_per_second": {"about": "At 25, 100, 250 and 400 °C, for crossing one copy of that saddle from the site that its barrier counts from, by transition-state theory with no tunnelling or recrossing. Every method takes r²SCAN+rVV10's prefactors, which treat the adatom alone, on a held slab, as a quantum harmonic oscillator. The prefactors haven't been checked against measurements, and an error of 0.1 eV in a barrier changes a rate 49-fold at 25 °C and 5.6-fold at 400 °C.", "hopping, in the easiest direction": {"prefactor": "1.5e12, 1.5e12, 1.5e12, 1.5e12 (from vibrations of 1.9, 1.9 and 4.3 THz at the site, and 2.4 and 4.4 THz across the saddle)", "note": "The barrier is under 3 kT from 100 °C in RPBE, and from 250 °C in r²SCAN+rVV10 and PBEsol. The motion is then no longer by separate hops, and the rate is only a scale.", "r²SCAN+rVV10": "1.9e10, 4.5e10, 1.2e11, 2.2e11", "PBEsol": "3.1e10, 6.7e10, 1.6e11, 2.7e11", "RPBE": "7.0e10, 1.3e11, 2.6e11, 3.9e11", "fastest_over_slowest": "3.8, 2.9, 2.1, 1.8"}}, "routes_in_r²SCAN+rVV10": {"barrier for hopping, in the easiest direction": "Routes of this height span the whole plane. On the corrected potential one of them has 2 moves, of 1.6 and 1.6 Å, and advances by (-1.4, -2.3) Å."}, "sites_and_saddles_in_r²SCAN+rVV10": {"lowest site": {"place": "an hcp hollow (above an atom of the second layer)", "nearest_neighbours_A": "3 Ru at 2.69", "height_over_the_clean_slab's_outermost_atom_A": 2.14, "most_displaced_atom_of_the_slab": "Ru, by 0.10 Å", "adatom's_Bader_charge_e": 0.36, "adatom's_Hirshfeld_moment_muB": 0.0, "change_in_the_work_function_eV": -0.18, "atoms_around_the_adatom_A": "Sn 0.00 0.00 0.00; Ru 1.43 -0.83 -2.12; Ru 0.00 1.65 -2.12; Ru -1.43 -0.83 -2.12; Ru 2.70 1.56 -2.14; Ru 0.00 -3.12 -2.14; Ru -2.70 1.56 -2.14; Ru 0.00 0.00 -4.19"}, "saddle of the hop": {"energy_over_the_lowest_site_eV": 0.113, "place": "a bridge", "nearest_neighbours_A": "2 Ru at 2.64, 1 Ru at 3.08", "height_over_the_clean_slab's_outermost_atom_A": 2.23, "most_displaced_atom_of_the_slab": "Ru, by 0.07 Å", "adatom's_Bader_charge_e": 0.37, "adatom's_Hirshfeld_moment_muB": 0.0, "change_in_the_work_function_eV": -0.18, "adatom's_rough_share_of_the_motion_along_the_path": 0.97, "atoms_around_the_adatom_A": "Sn 0.00 0.00 0.00; Ru 0.59 -1.30 -2.22; Ru -0.83 1.16 -2.22; Ru 1.87 1.08 -2.20; Ru -2.17 -1.25 -2.21; Ru 0.54 3.42 -2.23; Ru 3.23 -1.25 -2.23"}, "other site 1": {"energy_over_the_lowest_site_eV": 0.076, "place": "an fcc hollow (above no atom of the second layer)", "nearest_neighbours_A": "3 Ru at 2.71", "height_over_the_clean_slab's_outermost_atom_A": 2.23, "most_displaced_atom_of_the_slab": "Ru, by 0.03 Å", "adatom's_Bader_charge_e": 0.38, "adatom's_Hirshfeld_moment_muB": 0.0, "change_in_the_work_function_eV": -0.16, "atoms_around_the_adatom_A": "Sn 0.00 0.00 0.00; Ru 0.00 -1.58 -2.21; Ru 1.37 0.79 -2.21; Ru -1.37 0.79 -2.21; Ru 2.70 -1.56 -2.23; Ru -2.70 -1.56 -2.23; Ru 0.00 3.11 -2.23"}}, "clean_surface": {"work_function_eV": {"r²SCAN+rVV10": 5.15, "PBEsol": 5.18, "RPBE": 4.85}, "top_layer's_d_band_centre_from_the_Fermi_level_eV": {"r²SCAN+rVV10": {"Ru": -1.57}}}, "free_atom": {"moment_muB": {"r²SCAN+rVV10": 2.0, "PBEsol": 2.0, "RPBE": 2.0}, "has_fractional_occupations_in": ["PBEsol"]}, "notes_on_the_results": {"doubts": ["For the saddle of the hop, the program warned in r²SCAN+rVV10 that it couldn't rule out a lower magnetic state."]}, "run_times": ["r²SCAN+rVV10 relaxation of a bulk metal in the DFT code (2 atoms): 12 s on 8 vCPUs (AMD EPYC).", "r²SCAN+rVV10 relaxation of a clean slab (64 atoms): 898 s on 16 vCPUs (AMD EPYC).", "search for sites and paths on the learned potential PET-MAD-S v1.6.0 (65 atoms): 171 s on 8 vCPUs (AMD EPYC).", "r²SCAN+rVV10 single points that steer the search in the DFT code, 2 runs (65 atoms): 40 to 125 s each on 16 vCPUs (AMD EPYC).", "search for sites and paths on the learned potential PET-MAD-S v1.6.0, corrected to the DFT points so far, 2 runs (65 atoms): 149 to 373 s each on 8 vCPUs (AMD EPYC).", "r²SCAN+rVV10 points that settle a minimum, and its search for lower states, in the DFT code, 2 runs (65 atoms): 887 to 1,873 s each on 16 vCPUs (Intel Xeon).", "r²SCAN+rVV10 points that settle a saddle, and its search for lower states, in the DFT code (65 atoms): 1,779 s on 16 vCPUs (Intel Xeon).", "r²SCAN+rVV10 single point of a clean slab, with the search for lower states, in the DFT code (64 atoms): 752 s on 16 vCPUs (AMD EPYC).", "r²SCAN+rVV10 states of a free atom in the DFT code (1 atoms): 148 s on 8 vCPUs (AMD EPYC).", "r²SCAN+rVV10 single points for the adatom's vibrations in the DFT code, 2 runs (65 atoms): 212 to 289 s each on 16 vCPUs (Intel Xeon).", "PBEsol relaxation of a bulk metal in the DFT code (2 atoms): 8 s on 8 vCPUs (AMD EPYC).", "PBEsol relaxation of a clean slab, 2 runs (64 atoms): 13 to 207 s each on 16 vCPUs (AMD EPYC).", "PBEsol single point of a clean slab, with the search for lower states, in the DFT code (64 atoms): 151 s on 16 vCPUs (AMD EPYC).", "PBEsol states of a free atom in the DFT code (1 atoms): 70 s on 8 vCPUs (AMD EPYC).", "PBEsol points that settle a minimum, and its search for lower states, in the DFT code, 2 runs (65 atoms): 253 to 316 s each on 16 vCPUs (Intel Xeon).", "PBEsol points that settle a saddle, and its search for lower states, in the DFT code (65 atoms): 967 s on 16 vCPUs (Intel Xeon).", "RPBE relaxation of a bulk metal in the DFT code (2 atoms): 8 s on 8 vCPUs (AMD EPYC).", "RPBE relaxation of a clean slab, 2 runs (64 atoms): 14 to 187 s each on 16 vCPUs (AMD EPYC).", "RPBE single point of a clean slab, with the search for lower states, in the DFT code (64 atoms): 196 s on 16 vCPUs (AMD EPYC).", "RPBE states of a free atom in the DFT code (1 atoms): 39 s on 8 vCPUs (AMD EPYC).", "RPBE points that settle a minimum, and its search for lower states, in the DFT code, 2 runs (65 atoms): 268 to 530 s each on 16 vCPUs (Intel Xeon).", "RPBE points that settle a saddle, and its search for lower states, in the DFT code (65 atoms): 387 s on 16 vCPUs (Intel Xeon)."]}